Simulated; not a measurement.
{"formula": "RuIn3", "space_group": "P4_2/mnm", "property": "quasiparticle band gap", "method": {"name": "G₀W₀ from r²SCAN, without phonons or spin–orbit coupling, but for the values that name the coupling", "program": "dft", "known_error": "In our tests on nine compounds of Fe, Co, Ni, Ru or Pt without moments, whose gaps are under 3 eV, G₀W₀ from r²SCAN missed the measured gap by 0.25 eV on average, and was usually too wide."}, "notes": ["For the gap with spin–orbit coupling, each band edge is moved as the coupling moves it in r²SCAN.", "The DFT code gives the quasiparticle levels, and our own scripts extrapolate them in plane waves and k-points and interpolate them onto a denser mesh of k-points.", "Coordinates of k are in the reciprocal axes of the conventional cell."], "values": {"band_gap_eV": 0.49, "gap_type": "indirect", "valence_top_at": "near k = (0.46, 0.42, 0.5)", "conduction_bottom_at": "near k = (0, 0, 0.4)", "least_direct_gap_eV": 0.9, "least_direct_gap_at": "M", "numerical_error_eV": 0.07, "quasiparticle_weight_at_valence_top": 0.76, "quasiparticle_weight_at_conduction_bottom": 0.75, "gap_between_the_same_states_in_r²SCAN_eV": 0.39, "gap_between_the_same_states_with_bare_exchange_eV": 4.1, "band_gap_with_spin_orbit_eV": 0.49, "least_direct_gap_with_spin_orbit_eV": 0.9}, "structure": {"cell": {"a": 7.022, "c": 7.298}, "sites": [["Ru", "4f", 0.156, 0.156, 0], ["In", "4c", 0, 0.5, 0], ["In", "8j", 0.3448, 0.3448, 0.2636]], "relaxed_in": "r²SCAN", "starting_structure": "a calculated one from the Materials Project"}, "ground_state": {"method": "r²SCAN", "program": "dft", "energy_above_hull_meV_per_atom": 0, "band_gap_eV": 0.39, "magnetic_order": "none"}, "notes_on_the_results": {"notes": ["On 32 k-points, with the screening and the empty bands cut off at 100 eV, G₀W₀'s gap is an unconverged 0.43 eV. Extrapolating the mesh, from 16 and 32 points, changes that by 0.00 eV. Extrapolating the basis, by runs with harder PAW files and cutoffs of up to 260 eV on a coarser mesh, and by a remainder that is fitted to higher cutoffs in small cells, changes it by +0.05 eV. An edge lies between the mesh's points, where the correction is interpolated. The numerical error is about ±0.07 eV, mostly from the basis.", "Spin–orbit coupling changes r²SCAN's gap by under 0.02 eV.", "The remaining notes are on the crystal's structure and ground state.", "The crystal's relaxation began in space group P-4n2 with 16 atoms in the primitive cell, and ended within 0.03 Å of the higher symmetry of space group P4_2/mnm."]}, "run_times": {"this_property": ["G₀W₀@r²SCAN quasiparticle energies with their ground state, 4 runs (16 atoms): from 3.6 min (16 k-points, 927 bands, 100 eV screening cutoff) to 14 min (2 k-points, 3,584 bands, 260 eV screening cutoff) on 16 vCPUs, summing to 33 min.", "G₀W₀@r²SCAN quasiparticle energies with their ground state, 2 runs (16 atoms, 2 k-points): 1.7 min (927 bands, 100 eV screening cutoff) and 5.3 min (1,037 bands, 105 eV screening cutoff) on 4 vCPUs (AMD EPYC).", "r²SCAN single point with band energies, 2 runs (16 atoms, 108 k-points): 16 s (bands at 4 k-points) and 36 s (bands at 3 k-points) on 4 vCPUs.", "r²SCAN+SOC single point with band energies (16 atoms, 48 k-points, with a search for the band edges): 13 min on 16 vCPUs (Intel Xeon).", "Together these used 13 vCPU-hours."]}}